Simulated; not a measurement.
{"formula": "Ca2La2Rh3", "space_group": "R-3m", "property": "Bader charges", "method": {"name": "r²SCAN, with Bader's analysis of the density", "program": "our DFT code", "known_error": "In our tests on over 100 crystals, our DFT code's and VASP's mean charges of an element differed by 0.01 e in the median, and by about 0.3 e at most, in perchlorates, where our DFT code's match a calculation with all the electrons."}, "notes": ["Sites are numbered by element in the order of the structure's list, and are given only where an element's atoms differ by 0.05 e or more.", "A Bader charge is not an oxidation state: in a salt it's usually smaller, and in an alloy it also counts how the atoms share the space.", "Our own script averages the atoms' charges, and gives any maximum of the density on a bond between two like atoms of a non-metal or metalloid to those atoms.", "Electrons between the atoms, as in an electride, count as an atom's unless the density has a maximum there."], "structure": {"cell": {"a": 4.915, "c": 24.429}, "sites": [["Ca", "6c", 0, 0, 0.1281], ["La", "6c", 0, 0, 0.3796], ["Rh", "3a", 0, 0, 0], ["Rh", "6c", 0, 0, 0.2568]], "relaxed_in": "r²SCAN", "starting_structure": "a calculated one from the Alexandria database"}, "values": {"mean_charges_e": {"Ca": 1.26, "La": 1.22, "Rh": -1.65}, "charges_of_unlike_sites_e": {"Rh1": -1.23, "Rh2": -1.87}, "mean_basin_volumes_Å3": {"Ca": 15.9, "La": 22.3, "Rh": 31.3}}, "ground_state": {"method": "r²SCAN", "program": "our DFT code", "energy_above_hull_meV_per_atom": 62, "magnetic_order": "none"}, "run_times": {"this_property": ["Our DFT code, r²SCAN single point with Bader charges (7 atoms, 500 k-points): 14 s on 4 vCPUs (AMD EPYC)."]}}